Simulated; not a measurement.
{"formula": "Rb2ThO3", "space_group": "C2/m", "property": "spin–orbit splittings at the band edges", "method": {"name": "r²SCAN with spin–orbit coupling", "program": "dft", "known_error": "In our tests on 11 semiconductors with no atom heavier than tellurium, r²SCAN's split-off energies were typically 5% under the measured ones (in Carrier and Wei, arXiv:cond-mat/0403409), while its gaps are usually too narrow, and its spin splittings have had only one test against measurement (Sakano et al., arXiv:1205.3005)."}, "notes": ["The bands, and so the gap, were made self-consistent with spin–orbit coupling, with no atom moved.", "The crystal has an inversion, which with time reversal keeps every level twofold, so no band's spins are split.", "Coordinates of k are in the reciprocal axes of the conventional cell.", "The remaining notes are on the crystal's structure and ground state.", "The gap in r²SCAN is typically 20 to 30% too narrow, by our tests.", "With spin–orbit coupling a gap in r²SCAN is usually too narrow, so it needn't be nearer the real one than the gap without."], "structure": {"cell": {"a": 6.529, "b": 11.261, "c": 6.974, "beta": 108.59}, "sites": [["Rb", "2a", 0, 0, 0], ["Rb", "2d", 0, 0.5, 0.5], ["Rb", "4g", 0, 0.3444, 0], ["Th", "4h", 0, 0.1672, 0.5], ["O", "4i", 0.1706, 0, 0.6866], ["O", "8j", 0.2368, 0.1977, 0.3104]], "relaxed_in": "r²SCAN", "starting_structure": "a calculated one from the Alexandria database"}, "values": {"r²SCAN_gap_without_the_coupling_eV": 3.97, "r²SCAN_gap_with_the_coupling_eV": 3.83, "valence_top_at": "near k = (0.33, 0.02, 0.35)", "conduction_bottom_at": "Γ", "valence_spin_splitting_meV": 0, "valence_spin_splitting_coefficient_α_eV_Å": 0, "conduction_spin_splitting_meV": 0, "conduction_spin_splitting_coefficient_α_eV_Å": 0}, "ground_state": {"method": "r²SCAN", "program": "dft", "energy_above_hull_meV_per_atom": 0, "magnetic_order": "none"}, "notes_on_the_results": {"notes": ["Without the coupling, neither edge is a threefold level that lies clear of the other bands, so no split-off energy is given."]}, "run_times": {"this_property": ["r²SCAN+SOC single point with band energies (12 atoms, 36 k-points, with a search for the band edges over many further k-points): 9 s on 16 vCPUs (AMD EPYC)."]}}